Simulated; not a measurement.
{"formula": "La2Zn2O5", "space_group": "Pnma", "property": "orbital make-up of the electronic states", "method": {"name": "r²SCAN, with Löwdin's projections of the states", "program": "our DFT code", "known_error": "In our tests on 61 crystals, our DFT code and VASP agreed within 0.05 eV on a centre and 1 point on a share nine times in ten, but another choice of orbitals often changes a share by 10 to 60% of itself, and typically moves a centre by 0.1 eV, or by 0.3 for an early metal's d and 0.7 for a metal's p."}, "notes": ["Our DFT code projects the states on free atoms' orbitals, made orthogonal by Löwdin's method, and our own script averages over energy, so counts and shares are approximate.", "A shell's centre is the mean energy of the middle 80% of its filled states, over all its element's atoms, and its marks are the means around their 10% and 90% points. Its count includes its share of the bonds, so a formally empty shell has one too.", "What a shell has below the lowest energy that is counted, as in the 2s bands of N, O and F, is left out, so its count can be short.", "In our tests against measurement (in arXiv:1505.05245 and arXiv:2007.11150), r²SCAN put the d states of Zn and Cd 1.6 to 3.2 eV too high.", "Energies are from the valence-band top, and states are counted down to −12 eV, or −17 for Zn 3d. A shell may have gaps between its marks, so its centre is a mean and needn't be a level. Weight in a distant band can pull a mark far out, and the centre too.", "The shares of the highest filled and the lowest empty state are means over any states that are degenerate with them. Those within 0.3 eV can differ, since a flatter band nearby can outweigh that state.", "The d shell of La is wide enough to take in part of the neighbours' states, so its weight in the filled states can be too high.", "The f shell of La is empty in the free atom, so its count is mixed in from other states, and its weight in the filled states depends much on the projection.", "r²SCAN puts the empty f levels of La too low, so their share of the lowest empty states can be too high.", "The remaining notes are on the crystal's structure and ground state.", "The gap of an oxide of Zn, Cd, In or tetravalent Sn in r²SCAN is often half the real one."], "caution": "Some of these results are doubtful; see the notes after them.", "values": {"filled_shells": {"La 5d": {"electrons_per_atom": 1.2, "centre_eV": -3.77, "lower_mark_eV": -6.1, "upper_mark_eV": -2.2}, "La 4f": {"electrons_per_atom": 0.2, "centre_eV": -2.75, "lower_mark_eV": -5.0, "upper_mark_eV": -1.7}, "Zn 3d": {"electrons_per_atom": 9.9, "centre_eV": -5.72, "lower_mark_eV": -6.5, "upper_mark_eV": -3.3}, "O 2p": {"electrons_per_atom": 5.0, "centre_eV": -3.18, "lower_mark_eV": -6.0, "upper_mark_eV": -1.7}}, "shares_within_0.3_eV_of_the_valence_band_top_percent": {"O 2p": 72, "Zn 3d": 24, "La 5d": 1, "La 4f": 1, "the rest": 2}, "shares_within_0.3_eV_of_the_conduction_band_bottom_percent": {"O 2p": 11, "La 4f": 6, "La 5d": 2, "Zn 3d": 1, "the rest": 81}, "shares_of_the_highest_filled_state_percent": {"O 2p": 73, "Zn 3d": 24, "La 5d": 1, "La 4f": 1, "the rest": 1}, "shares_of_the_lowest_empty_state_percent": {"O 2p": 8, "La 4f": 4, "La 5d": 2, "Zn 3d": 1, "the rest": 85}}, "structure": {"cell": {"a": 5.544, "b": 15.869, "c": 5.682}, "sites": [["La", "8d", 0.0288, 0.1133, 0.4882], ["Zn", "4a", 0, 0, 0], ["Zn", "4c", 0.044, 0.25, 0.9486], ["O", "4c", 0.3992, 0.25, 0.8777], ["O", "8d", 0.0353, 0.6415, 0.919], ["O", "8d", 0.2856, 0.0174, 0.7878]], "relaxed_in": "r²SCAN", "starting_structure": "a calculated one from the Materials Project"}, "ground_state": {"method": "r²SCAN", "program": "our DFT code", "energy_above_hull_meV_per_atom": 52, "magnetic_order": "none"}, "notes_on_the_results": {"notes": ["The rest of the states lies in shells that aren't named, such as most elements' outer s, or in no orbital, as between the atoms. At the conduction-band bottom it is so large that the named shells are a poor description. Most metals' empty p shells aren't projected on, so their neighbours' counts and shares take in part of that weight."]}, "run_times": {"this_property": ["Our DFT code, r²SCAN single point with density of states (36 atoms, 75 k-points, 400-point k-mesh for the density of states): 94 s on 16 vCPUs (AMD EPYC)."]}}